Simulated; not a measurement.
{"material": "amorphous SiO₂/largely crystalline HfO₂ with an oxide layer of 50% Al and 50% Ga", "family": "dipole layers between amorphous silica and largely crystalline hafnia", "design": {"dopant": "Ga", "codopant": "Al", "share": 50}, "added_cations_1e14_per_cm2": {"Al": 3.63, "Ga": 3.63}, "method": "Learned potentials made this structure. NEP89 quenched the two films, and PET-MAD relaxed them, and then, with every mass set to 25 u, melted the middle of the stack at 5000 K, held it at 3200 K for 4.5 ps, cooled it to 1400 K in 9 ps and then to 100 K, and relaxed it. r²SCAN at 500 eV (PAW, Γ point, dipole correction) then relaxed it for up to 12 steps, towards 0.12 eV/Å. Atoms tagged 0 stayed where the potentials put them, and those tagged 2 moved as one body. The undoped stacks' and crystalline oxides' values were calculated beforehand in the DFT code, with the same PAW files. A threshold shift is the vacuum step of a blank, which is the same stack with a layer of HfO₂, less this stack's.", "check_against_measurements": "This method missed its check: for six elements, differences between mean shifts were 0.32 V off, where 0.25 was allowed and predicting no change gives 0.44. That supports a large change's direction, and not its size. The other quantities are unchecked. Measured with Al alone, in other stacks: +40 mV for each 10¹⁴/cm² (Suarez-Segovia et al., IEEE Electron Device Letters), and +0.12 V for 0.56 nm of its oxide (Zheng et al., IEEE Transactions on Electron Devices, 2022). No measured shift was compared for Ga.", "limits": "There is no silicon channel, gate metal or fixed charge, and the layer was put at the interface by hand. The potentials have no explicit long-range electrostatics. PET-MAD's energies favour large dipoles more than r²SCAN's do, so it probably exaggerates differences between layers. The slab's free faces can set its gap. The melt's height is fixed by an assumed volume for each oxide, which the added thickness mostly repeats.", "note": "This is one small glass. Its step scatters from glass to glass by 0.6 to 1.2 V, depending on the layer, so only the mean of many is a prediction. A state's shares are as the DFT code divides it among the atoms, and another division would give other shares.", "zero_of_the_shifts": "The blank only adds HfO₂ to HfO₂, which should shift nothing, yet its vacuum step lies 0.26 ± 0.05 V from that of the stack with no layer, for an unknown cause. So the zero of these shifts is unsure by about that much, and those from the blank were mostly more negative than the measured ones.", "threshold_shift_of_all_cells_V": {"mean": 0.173, "standard_error": 0.076, "cells": 128, "mean_from_the_stack_with_no_layer": 0.437}, "r2SCAN": {"vacuum_step_hafnia_less_silica_eV": -1.591, "slab_gap_eV": 4.017, "highest_filled_state_shares": {"Si": 0.01, "O": 0.94, "Hf": 0.04, "Al": 0.0, "Ga": 0.01}, "lowest_empty_state_shares": {"Si": 0.0, "O": 0.4, "Hf": 0.6, "Al": 0.0, "Ga": 0.0}, "threshold_shift_V": 0.063, "largest_force_left_eV_per_angstrom": 0.098, "dopants": {"Al": {"effective_coordination_number": 3.93, "oxygen_bond_angstrom": 1.773, "share_of_its_oxygens_on_Si": 0.14, "share_of_its_oxygens_on_Hf": 0.86}, "Ga": {"effective_coordination_number": 4.03, "oxygen_bond_angstrom": 1.864, "share_of_its_oxygens_on_Si": 0.31, "share_of_its_oxygens_on_Hf": 0.62}}, "Si_O_Si_bridges": 43, "oxygens_on_one_Si": 9, "O_O_bonds": 0}, "structure_from_the_learned_potentials": {"cell_angstrom": [10.5, 10.5, 29.0], "elements": "Si O O O O O O O O O Si O Si O O Si Si Si O O O O Si O O O O O Si O O Si O O O Si Si O O O O O O O O Si O Si O O Si Si Si O Si Si Si Si O O Si O O Si O O O Si O O Si O O O Hf Hf Hf O O Hf Hf O O O O Hf O O O Hf O O Hf O O O Hf O O Hf Hf Hf O Hf O O O O Hf O Hf O O O Hf Hf O O O O Hf O Hf O Hf O O O O Hf O O O O O O O Hf O O O O Hf Hf Al Al O Ga Ga O O O Al O O O O O O Ga O Al O Ga", "tags": "10111111100010110000100100100100111111000100100010111111100011001100011121121111111122221112121212122121122122222111212221212212122211211121122211111111111111111111", "positions_angstrom": [[6.721, 4.234, 11.88], [1.604, 3.578, 8.849], [9.014, 1.734, 9.653], [10.212, 3.65, 10.808], [7.747, 5.443, 12.214], [8.077, 9.87, 10.252], [6.888, 10.195, 12.822], [5.906, 4.622, 10.491], [5.513, 9.406, 10.76], [5.848, 6.997, 9.212], [1.526, 3.075, 7.316], [8.261, 9.441, 5.585], [9.142, 2.463, 11.07], [1.726, 1.472, 7.251], [9.966, 6.719, 12.01], [0.894, 6.776, 11.282], [8.939, 3.014, 6.231], [4.393, 4.19, 7.258], [9.164, 0.213, 7.708], [5.529, 4.785, 6.2], [3.89, 1.02, 10.679], [5.599, 0.946, 6.414], [9.341, 0.075, 6.091], [10.306, 9.477, 12.772], [7.541, 5.536, 7.77], [2.897, 3.779, 6.653], [4.01, 1.891, 13.195], [0.413, 10.182, 5.829], [8.28, 0.438, 9.029], [2.038, 7.238, 12.414], [4.138, 5.215, 8.491], [7.196, 8.347, 6.217], [1.505, 5.382, 10.772], [7.459, 7.942, 11.851], [0.562, 10.344, 10.373], [0.376, 0.224, 11.959], [1.451, 9.2, 9.66], [5.708, 4.041, 13.089], [1.435, 9.415, 8.069], [3.192, 10.084, 6.18], [8.231, 4.339, 5.528], [9.825, 1.45, 12.126], [5.116, 2.912, 7.954], [6.744, 0.899, 8.744], [8.452, 6.641, 9.888], [7.1, 5.345, 6.21], [7.702, 2.66, 7.255], [7.386, 6.855, 8.713], [2.966, 9.138, 10.246], [7.171, 6.848, 5.53], [1.278, 3.823, 10.42], [4.99, 5.735, 9.765], [3.048, 1.64, 11.954], [7.691, 2.964, 11.58], [4.265, 10.093, 10.012], [8.425, 6.709, 11.511], [6.996, 9.431, 11.413], [1.708, 10.411, 6.812], [7.702, 8.119, 7.747], [9.097, 1.572, 5.44], [2.763, 4.707, 16.703], [2.129, 1.431, 15.434], [4.488, 10.1, 8.41], [6.295, 1.896, 7.552], [0.822, 7.761, 10.022], [1.864, 0.633, 12.44], [5.653, 8.899, 6.235], [4.717, 10.113, 6.8], [10.487, 3.394, 6.742], [2.302, 2.974, 11.341], [3.536, 6.721, 12.35], [4.017, 6.389, 10.895], [4.72, 6.042, 23.56], [8.933, 9.5, 19.679], [7.612, 7.844, 19.402], [6.159, 9.545, 22.034], [0.182, 2.438, 18.206], [6.894, 1.005, 17.57], [8.349, 8.146, 14.523], [7.797, 0.736, 19.437], [2.448, 7.942, 19.36], [1.743, 5.885, 17.123], [6.519, 2.48, 19.854], [6.404, 5.95, 19.9], [2.279, 6.044, 23.509], [0.909, 2.544, 22.028], [9.971, 9.543, 23.56], [5.044, 0.794, 21.742], [4.174, 4.711, 17.758], [5.31, 2.598, 18.03], [3.277, 8.625, 17.419], [10.293, 7.794, 21.746], [5.047, 9.506, 17.372], [5.046, 7.793, 21.747], [1.504, 0.592, 18.001], [10.295, 4.294, 21.744], [7.47, 7.231, 16.106], [2.279, 2.544, 23.502], [6.541, 5.413, 15.509], [8.825, 4.292, 23.137], [6.162, 2.543, 22.038], [8.126, 4.227, 19.521], [9.971, 6.043, 23.56], [10.274, 6.293, 17.935], [3.726, 9.444, 19.776], [5.045, 4.292, 21.746], [2.32, 0.791, 21.546], [8.922, 5.739, 16.377], [0.91, 6.044, 22.034], [2.279, 9.547, 23.507], [3.572, 4.291, 23.134], [7.53, 2.546, 23.516], [7.573, 4.289, 21.553], [6.435, 9.564, 19.681], [2.585, 4.411, 19.463], [2.185, 10.19, 16.266], [7.572, 0.799, 21.553], [1.249, 2.602, 19.88], [7.572, 7.793, 21.552], [4.72, 9.543, 23.558], [3.573, 0.792, 23.132], [9.075, 2.375, 19.586], [6.159, 6.042, 22.036], [8.618, 7.914, 17.6], [3.574, 7.792, 23.136], [7.529, 9.547, 23.507], [3.687, 6.284, 19.554], [2.322, 4.295, 21.548], [0.714, 8.095, 18.176], [8.824, 7.793, 23.136], [9.973, 2.542, 23.557], [10.293, 0.793, 21.742], [1.156, 5.965, 19.82], [1.998, 3.476, 17.538], [4.72, 2.541, 23.56], [3.816, 2.737, 19.53], [6.929, 4.151, 17.877], [2.89, 0.734, 19.555], [7.53, 6.044, 23.509], [8.898, 6.174, 19.496], [9.49, 0.686, 17.741], [2.322, 7.793, 21.552], [0.91, 9.544, 22.032], [8.825, 0.793, 23.137], [5.168, 6.024, 18.629], [7.218, 9.6, 14.399], [8.486, 0.132, 15.081], [10.438, 9.698, 18.62], [3.903, 1.651, 14.994], [3.349, 4.657, 15.222], [8.64, 2.827, 16.115], [1.223, 9.679, 20.005], [8.3, 1.18, 16.45], [5.997, 7.408, 17.821], [0.683, 9.18, 15.6], [4.369, 0.78, 18.099], [5.044, 2.639, 16.046], [4.45, 6.568, 13.588], [4.168, 10.319, 15.663], [9.832, 9.327, 14.49], [9.908, 4.265, 18.271], [7.821, 4.331, 16.309], [6.322, 8.973, 15.789], [5.029, 4.941, 14.502]]}, "structure_after_r2SCAN": {"cell_angstrom": [10.5, 10.5, 29.0], "elements": "Si O O O O O O O O O Si O Si O O Si Si Si O O O O Si O O O O O Si O O Si O O O Si Si O O O O O O O O Si O Si O O Si Si Si O Si Si Si Si O O Si O O Si O O O Si O O Si O O O Hf Hf Hf O O Hf Hf O O O O Hf O O O Hf O O Hf O O O Hf O O Hf Hf Hf O Hf O O O O Hf O Hf O O O Hf Hf O O O O Hf O Hf O Hf O O O O Hf O O O O O O O Hf O O O O Hf Hf Al Al O Ga Ga O O O Al O O O O O O Ga O Al O Ga", "tags": "10111111100010110000100100100100111111000100100010111111100011001100011121121111111122221112121212122121122122222111212221212212122211211121122211111111111111111111", "positions_angstrom": [[6.757, 4.289, 11.87], [1.604, 3.578, 8.849], [8.992, 1.727, 9.682], [10.197, 3.704, 10.757], [7.795, 5.488, 12.188], [8.107, 9.812, 10.181], [6.961, 10.403, 12.655], [5.942, 4.63, 10.47], [5.521, 9.424, 10.752], [5.848, 6.997, 9.212], [1.526, 3.075, 7.316], [8.261, 9.441, 5.585], [9.158, 2.508, 11.068], [1.726, 1.472, 7.251], [9.985, 6.792, 12.04], [0.917, 6.838, 11.313], [8.939, 3.014, 6.231], [4.393, 4.19, 7.258], [9.164, 0.213, 7.708], [5.529, 4.785, 6.2], [3.908, 1.089, 10.564], [5.599, 0.946, 6.414], [9.341, 0.075, 6.091], [10.45, 9.58, 12.709], [7.541, 5.536, 7.77], [2.897, 3.779, 6.653], [4.177, 2.063, 12.984], [0.413, 10.182, 5.829], [8.28, 0.438, 9.029], [2.095, 7.219, 12.438], [4.138, 5.215, 8.491], [7.196, 8.347, 6.217], [1.458, 5.464, 10.696], [7.478, 8.001, 11.877], [0.658, 10.49, 10.317], [0.497, 0.344, 11.903], [1.483, 9.261, 9.664], [5.768, 4.156, 13.099], [1.435, 9.415, 8.069], [3.192, 10.084, 6.18], [8.231, 4.339, 5.528], [9.92, 1.538, 12.118], [5.116, 2.912, 7.954], [6.744, 0.899, 8.744], [8.462, 6.687, 9.888], [7.1, 5.345, 6.21], [7.702, 2.66, 7.255], [7.386, 6.855, 8.713], [2.987, 9.173, 10.266], [7.171, 6.848, 5.53], [1.261, 3.899, 10.391], [4.994, 5.732, 9.765], [3.123, 1.763, 11.84], [7.721, 3.002, 11.612], [4.283, 10.122, 10.002], [8.452, 6.773, 11.511], [7.021, 9.465, 11.359], [1.708, 10.411, 6.812], [7.702, 8.119, 7.747], [9.097, 1.572, 5.44], [2.771, 5.186, 16.51], [2.284, 2.008, 15.198], [4.488, 10.1, 8.41], [6.295, 1.896, 7.552], [0.811, 7.871, 10.094], [1.98, 0.745, 12.41], [5.653, 8.899, 6.235], [4.717, 10.113, 6.8], [10.487, 3.394, 6.742], [2.316, 3.078, 11.296], [3.629, 6.798, 12.358], [4.008, 6.351, 10.898], [4.679, 6.607, 23.336], [8.879, 10.008, 19.534], [7.587, 8.349, 19.182], [6.118, 10.11, 21.809], [0.144, 2.958, 17.927], [6.927, 1.598, 17.322], [8.405, 8.593, 14.445], [7.794, 1.263, 19.208], [2.488, 8.57, 19.149], [1.828, 6.372, 17.079], [6.492, 3.008, 19.632], [6.362, 6.48, 19.688], [2.238, 6.609, 23.284], [0.868, 3.109, 21.804], [9.93, 10.109, 23.336], [5.003, 1.36, 21.518], [4.215, 5.219, 17.543], [5.328, 3.186, 17.857], [3.34, 9.218, 17.264], [10.252, 8.359, 21.521], [5.139, 10.068, 17.258], [5.004, 8.358, 21.522], [1.541, 1.23, 17.761], [10.254, 4.86, 21.52], [7.483, 7.654, 15.95], [2.238, 3.11, 23.277], [6.713, 5.782, 15.346], [8.784, 4.858, 22.913], [6.121, 3.109, 21.814], [8.175, 4.754, 19.345], [9.93, 6.608, 23.335], [10.301, 6.832, 17.816], [3.69, 10.092, 19.615], [5.004, 4.858, 21.521], [2.279, 1.357, 21.322], [9.044, 6.243, 16.229], [0.869, 6.61, 21.81], [2.238, 10.113, 23.282], [3.532, 4.857, 22.91], [7.489, 3.112, 23.292], [7.532, 4.854, 21.329], [6.382, 10.109, 19.241], [2.485, 4.993, 19.224], [2.284, 10.81, 16.09], [7.531, 1.364, 21.329], [1.232, 3.145, 19.651], [7.53, 8.359, 21.328], [4.679, 10.108, 23.333], [3.532, 1.357, 22.907], [9.066, 2.881, 19.345], [6.118, 6.608, 21.811], [8.639, 8.41, 17.429], [3.533, 8.357, 22.911], [7.488, 10.112, 23.282], [3.646, 6.853, 19.335], [2.282, 4.86, 21.323], [0.74, 8.621, 17.989], [8.783, 8.358, 22.912], [9.932, 3.108, 23.333], [10.252, 1.358, 21.518], [1.104, 6.526, 19.654], [1.996, 3.956, 17.308], [4.679, 3.106, 23.336], [3.809, 3.359, 19.331], [7.053, 4.618, 17.678], [2.86, 1.406, 19.334], [7.489, 6.61, 23.284], [8.881, 6.718, 19.336], [9.483, 1.116, 17.581], [2.281, 8.358, 21.327], [0.868, 10.109, 21.808], [8.784, 1.358, 22.912], [5.116, 6.566, 18.438], [7.268, 10.036, 14.284], [8.52, 0.636, 14.874], [10.374, 10.165, 18.425], [4.075, 2.13, 14.778], [3.319, 5.112, 15.033], [8.952, 3.295, 16.132], [1.172, 10.272, 19.767], [8.374, 1.658, 16.258], [6.003, 7.874, 17.612], [0.69, 9.87, 15.545], [4.384, 1.398, 17.896], [5.162, 3.313, 15.749], [4.647, 6.764, 13.515], [4.322, 10.89, 15.529], [9.879, 9.746, 14.391], [9.985, 4.82, 18.186], [8.027, 4.796, 16.172], [6.4, 9.456, 15.694], [5.154, 5.04, 14.558]]}, "run_times": ["melt and quench of 2 cells with the learned potential PET-MAD, 64 runs (164 atoms): 2,013 to 5,082 s each on 4 vCPUs (AMD EPYC, Intel Xeon).", "r²SCAN relaxation, 128 runs (164 atoms): 107 to 628 s each on 16 vCPUs (AMD EPYC, Intel Xeon).", "HSE06 single point, 4 runs (164 atoms): 346 to 918 s each on 16 vCPUs (AMD EPYC, Intel Xeon)."]}